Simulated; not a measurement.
{"formula": "Sc3MgAl12", "space_group": "P4/mmm", "property": "electric field gradients and quadrupole couplings", "method": {"name": "r²SCAN", "program": "dft", "known_error": "In our tests on 74 crystals, 83 quadrupole couplings of various elements lay typically 10% from the measured ones, and within 25% four times in five, though small ones can be far off."}, "caution": "Some of these results are doubtful; see the notes after them.", "structure": {"cell": {"a": 4.086, "c": 16.395}, "sites": [["Sc", "1a", 0, 0, 0], ["Sc", "2g", 0, 0, 0.2491], ["Mg", "1b", 0, 0, 0.5], ["Al", "1c", 0.5, 0.5, 0], ["Al", "1d", 0.5, 0.5, 0.5], ["Al", "2h", 0.5, 0.5, 0.2496], ["Al", "4i", 0, 0.5, 0.1247], ["Al", "4i", 0, 0.5, 0.3754]], "relaxed_in": "r²SCAN", "starting_structure": "a calculated one from the Alexandria database"}, "values": {"sites": null}, "ground_state": {"method": "r²SCAN", "program": "dft", "energy_above_hull_meV_per_atom": 17, "magnetic_order": "none"}, "notes_on_the_results": {"notes": ["The gradients are for atoms at rest. Vzz is the tensor's principal value of largest size, in 10²¹ V/m², and η its asymmetry. C_Q is the size of eQVzz/h, for ²⁷Al, which has spin 5/2 and Q = +146.6 mb (Stone, IAEA, INDC(NDS)-0833, 2021). A site's number counts its element's sites in the structure's order. None is given as a value, since a gradient at Al didn't settle.", "At Al1, Vzz = +1.86 along c and η = 0, so ²⁷Al has C_Q = 6.59 MHz and its highest NQR line at 1.98 MHz.", "The gradient at Al2 didn't settle, since its Vzz of about +0.03 changes by 0.04 on a coarser mesh of k-points.", "At Al3, Vzz = +1.88 along c and η = 0, so ²⁷Al has C_Q = 6.67 MHz and its highest NQR line at 2.00 MHz.", "At Al4, Vzz = +1.77 at right angles to c and η = 0.03, so ²⁷Al has C_Q = 6.29 MHz and its highest NQR line at 1.89 MHz.", "At Al5, Vzz = +1.06 at right angles to c and η = 0.15, so ²⁷Al has C_Q = 3.76 MHz and its highest NQR line at 1.12 MHz. A coarser mesh of k-points changes it by 5%.", "By Löwdin's projections, Al1's p orbital along the axis of Vzz holds 0.65 electrons, and the two across it 0.80 each on average; Al3's p orbital along the axis of Vzz holds 0.64 electrons, and the two across it 0.79 each on average; Al4's p orbital along the axis of Vzz holds 0.65 electrons, and the two across it 0.80 each on average. These counts move charge from anions to cations, so they compare only between sites with like neighbours, and to about 0.03 electron. In our tests an imbalance of under 0.2 electron followed the gradient poorly.", "Vzz at other sites: Sc1 −0.05, Sc2 −0.09, Mg +0.43. Vzz at Sc2 is unsure, since it changes much with the k-points.", "At another element's site that isn't called unsure, a coarser mesh of k-points may change the gradient by up to a quarter, or by 0.04 × 10²¹ V/m² where it is small."]}, "run_times": {"this_property": ["r²SCAN single point with electric field gradients (16 atoms, 676 k-points): 7 s on 16 vCPUs (AMD EPYC).", "r²SCAN single point with electric field gradients (16 atoms, 324 k-points): 16 s on 4 vCPUs (AMD EPYC).", "r²SCAN single point (16 atoms, 768 k-points): 7 s on 16 vCPUs (AMD EPYC).", "Together these used 4.8 vCPU-minutes."]}}